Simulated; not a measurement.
{"formula": "InBS2", "space_group": "R-3m", "property": "orbital make-up of the electronic states", "method": {"name": "r²SCAN, with Löwdin's projections of the states", "program": "our DFT code", "known_error": "In our tests on 61 crystals, our DFT code and VASP agreed within 0.05 eV on a centre and 1 point on a share nine times in ten, but another choice of orbitals often changes a share by 10 to 60% of itself, and typically moves a centre by 0.1 eV, or by 0.3 for an early metal's d and 0.7 for a metal's p."}, "notes": ["Our DFT code projects the states on free atoms' orbitals, made orthogonal by Löwdin's method, and our own script averages over energy, so counts and shares are approximate.", "A shell's centre is the mean energy of the middle 80% of its filled states, over all its element's atoms, and its marks are the means around their 10% and 90% points. Its count includes its share of the bonds, so a formally empty shell has one too.", "Energies are from the valence-band top, and states are counted down to −17 eV. A shell may have gaps between its marks, so its centre is a mean and needn't be a level. Weight in a distant band can pull a mark far out, and the centre too.", "The shares of the highest filled and the lowest empty state are means over any states that are degenerate with them. Those within 0.3 eV can differ, since a flatter band nearby can outweigh that state.", "The rest of the states lies in shells that aren't named, such as most elements' outer s, or in no orbital, as between the atoms.", "These states are calculated without spin–orbit coupling, which would split In 5p.", "The remaining notes are on the crystal's structure and ground state.", "The gap in r²SCAN is typically 20 to 30% too narrow, by our tests."], "values": {"filled_shells": {"In 5s": {"electrons_per_atom": 1.8, "centre_eV": -2.69, "lower_mark_eV": -5.6, "upper_mark_eV": -0.2}, "In 5p": {"electrons_per_atom": 1.0, "centre_eV": null, "lower_mark_eV": null, "upper_mark_eV": -0.5}, "B 2p": {"electrons_per_atom": 2.3, "centre_eV": null, "lower_mark_eV": null, "upper_mark_eV": -2.3}, "S 3p": {"electrons_per_atom": 4.3, "centre_eV": -3.21, "lower_mark_eV": -6.8, "upper_mark_eV": -0.7}}, "shares_within_0.3_eV_of_the_valence_band_top_percent": {"S 3p": 54, "In 5s": 34, "In 5p": 9, "B 2p": 1, "the rest": 2}, "shares_within_0.3_eV_of_the_conduction_band_bottom_percent": {"In 5p": 57, "In 5s": 11, "S 3p": 9, "B 2p": 7, "the rest": 16}, "shares_of_the_highest_filled_state_percent": {"S 3p": 58, "In 5s": 33, "In 5p": 7, "B 2p": 1, "the rest": 2}, "shares_of_the_lowest_empty_state_percent": {"In 5p": 58, "B 2p": 11, "S 3p": 7, "In 5s": 6, "the rest": 19}}, "structure": {"cell": {"a": 9.951, "c": 17.533}, "sites": [["In", "18h", 0.1374, 0.8626, 0.0829], ["B", "18h", 0.1022, 0.8978, 0.2948], ["S", "18h", 0.1068, 0.8932, 0.7392], ["S", "18h", 0.1246, 0.8754, 0.4064]], "relaxed_in": "r²SCAN", "starting_structure": "a calculated one from the Alexandria database"}, "ground_state": {"method": "r²SCAN", "program": "our DFT code", "energy_above_hull_meV_per_atom": 160, "magnetic_order": "none"}, "notes_on_the_results": {"notes": ["Part of In 5p lies far down, among the s bands, which pull its lower mark down to −12.5 eV, and can pull its centre too, which comes out at −3.50 eV, so neither is given as a value.", "Part of B 2p lies far down, among the s bands, which pull its lower mark down to −13.6 eV, and can pull its centre too, which comes out at −6.85 eV, so neither is given as a value."]}, "run_times": {"this_property": ["Our DFT code, r²SCAN single point with density of states (24 atoms, 4×4×4 k-mesh, 7×7×7 k-mesh for the density of states): 24 s on 16 vCPUs (AMD EPYC)."]}}